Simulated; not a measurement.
{"formula": "Mo5Ge3", "space_group": "I4/mcm", "property": "core-level shift in X-ray photoemission", "of": {"line": "Ge 3d", "reference": "germanium, in space group 227"}, "method": {"name": "r²SCAN without spin–orbit coupling, with a core electron lifted to the Fermi level on one atom in a supercell of 48 atoms, and the valence electrons relaxed (ΔSCF). Our own script subtracts the reference crystal's result", "program": "VASP 6.6.1, with our DFT code and pydefect 0.10.1 for a charged supercell's images", "known_error": "In our tests on 43 lines of metals it missed the measured shifts by 0.3 eV on average, and Pd's and Pt's in intermetallics were about 0.6 too high."}, "notes": ["The reference is counted from its valence band's top, so the shift is higher than it would be from its Fermi level, by up to its gap. The reference's hole is corrected for its periodic images, and that is subtracted with it.", "The sites of Ge are numbered as the structure lists them, and a value without a site is the mean over its atoms.", "A positive shift is a higher binding energy than the reference's. The initial-state part is from the level's depth in the ground state, and the screening part is positive where the hole is screened less well than in the reference. Satellites, vibrations and surfaces are left out.", "The level's depth is from the crystal's own cell, and the screening part from two runs of the supercell with the same settings, with the hole and without. There the hole's atom is a species of its own, and the others may have softer PAW files.", "The reference was calculated at its measured structure."], "values": {"binding_energy_from_the_fermi_level_eV": 29.07, "binding_energy_shift_eV": -0.29, "initial_state_part_eV": -0.02, "screening_part_eV": -0.27, "binding_energy_from_the_fermi_level_by_site_eV": {"Ge1": 29.24, "Ge2": 28.98}, "binding_energy_shift_by_site_eV": {"Ge1": -0.12, "Ge2": -0.38}, "initial_state_part_by_site_eV": {"Ge1": 0.18, "Ge2": -0.12}, "screening_part_by_site_eV": {"Ge1": -0.29, "Ge2": -0.26}, "counted_from": "the Fermi level", "reference_counted_from": "the valence band's top"}, "structure": {"cell": {"a": 9.848, "c": 4.957}, "sites": [["Mo", "4b", 0, 0.5, 0.25], ["Mo", "16k", 0.0775, 0.2299, 0], ["Ge", "4a", 0, 0, 0.25], ["Ge", "8h", 0.1679, 0.6679, 0]], "relaxed_in": "r²SCAN", "starting_structure": "a calculated one from the Materials Project"}, "ground_state": {"method": "r²SCAN", "program": "our DFT code", "energy_above_hull_meV_per_atom": 47, "magnetic_order": "none"}, "run_times": {"this_property": ["Our DFT code, r²SCAN DFPT permittivity and Born charges with their ground state (2 atoms, 9×9×9 k-mesh, 12×12×12 non-uniform k-mesh for the field's response in a reduced basis): 34 s on 4 vCPUs (Intel Xeon).", "pydefect, image-charge correction: 2 s on 4 vCPUs (AMD EPYC).", "Its runs, timed or not, include those on its reference."]}}